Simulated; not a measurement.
{"formula": "FeB", "space_group": "Pnma", "property": "the elastic constants, and the bulk, shear and Young's moduli", "method": {"name": "small strains, starting from the crystal as relaxed in PBEsol", "program": "our DFT code", "run_in": "PBEsol", "as_run": ["Our DFT code strained the relaxed crystal, in PBEsol."], "in_general": "The cell is strained slightly along each independent direction, its atoms are relaxed, and the elastic constants are read from the stresses, in the ground state's own method and magnetic order. The moduli are Hill's means for a dense polycrystal at 0 K. They say how a perfect crystal gives at first, and nothing of when it yields or breaks. Our DFT code, VASP or ABINIT gives the forces and stresses, and our own scripts fit the constants to them. Outside our DFT code they also relax the atoms, and they correct VASP's stress for its cutoff."}, "notes": ["Our DFT code strained the relaxed crystal, in PBEsol."], "values": {"bulk_modulus_in_GPa": 318, "shear_modulus_in_GPa": 145, "Young's_modulus_in_GPa": 377}, "structure": {"cell": {"a": 5.314, "b": 2.936, "c": 3.953}, "sites": [["Fe", "4c", 0.178, 0.25, 0.1215], ["B", "4c", 0.035, 0.25, 0.6208]], "relaxed_in": "PBEsol", "starting_structure": "a measured one from the Crystallography Open Database"}, "notes_on_the_results": {"notes": ["Elastic constants in GPa (atoms relaxed under strains of about 2%, x along a and y in the plane of a and b): C₁₁ = 401, C₁₂ = 288, C₁₃ = 207, C₂₂ = 452, C₂₃ = 239, C₃₃ = 556, C₄₄ = 218, C₅₅ = 131, C₆₆ = 216.", "A polycrystal, by Hill's mean: bulk modulus 318 GPa, shear modulus 145 GPa, Young's modulus 377 GPa, Poisson's ratio 0.30."]}, "run_times": {"this_calculation": ["Our DFT code, PBEsol relaxation in a fixed cell for the elastic constants, 7 runs (8 atoms, 5,083 k-points, spin-polarised): from 30 s (3 steps) to 2.5 min (4 steps) on 16 vCPUs, summing to 11 min."]}}